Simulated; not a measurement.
{"formula": "Sc6SnBi2Te3", "space_group": "C2/m", "property": "Bader charges", "method": {"name": "r²SCAN+rVV10, with Bader's analysis of the density", "program": "our DFT code", "known_error": "In our tests on over 100 crystals, our DFT code's and VASP's mean charges of an element differed by 0.01 e in the median, and by about 0.3 e at most, in perchlorates, where our DFT code's match a calculation with all the electrons."}, "notes": ["A Bader charge is not an oxidation state: in a salt it's usually smaller, and in an alloy it also counts how the atoms share the space.", "Our own script averages the atoms' charges, and gives any maximum of the density on a bond between two like atoms of a non-metal or metalloid to those atoms.", "Electrons between the atoms, as in an electride, count as an atom's unless the density has a maximum there.", "The values leave out spin–orbit coupling."], "values": {"mean_charges_e": {"Sc": 1.54, "Sn": -1.82, "Bi": -1.59, "Te": -1.41}, "mean_basin_volumes_Å3": {"Sc": 12.6, "Sn": 38.5, "Bi": 39.6, "Te": 38.8}}, "structure": {"cell": {"a": 18.222, "b": 4.175, "c": 8.373, "beta": 103.36}, "sites": [["Sc", "4i", 0.1613, 0, 0.0817], ["Sc", "4i", 0.1671, 0, 0.5814], ["Sc", "4i", 0.4997, 0, 0.238], ["Sn", "2a", 0, 0, 0], ["Bi", "4i", 0.3335, 0, 0.6667], ["Te", "2c", 0, 0, 0.5], ["Te", "4i", 0.3316, 0, 0.1665]], "relaxed_in": "r²SCAN+rVV10", "starting_structure": "a calculated one from the Alexandria database"}, "ground_state": {"method": "r²SCAN+rVV10", "program": "our DFT code", "energy_above_hull_meV_per_atom": 30, "magnetic_order": "none"}, "run_times": {"this_property": ["Our DFT code, r²SCAN+rVV10 single point with Bader charges (12 atoms, 288 k-points): 22 s on 16 vCPUs (AMD EPYC)."]}}